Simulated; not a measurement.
{"reaction": "As(hmds)3 → As(hmds)2 + hmds", "what": "Loss of hmds from tris(bis(trimethylsilyl)amino)arsine as a radical, in the gas", "ligands": {"hmds": "bis(trimethylsilyl)amido"}, "about": "Each species is calculated as one uncharged molecule in vacuum, in its lowest form found, whatever its form in a real solid, liquid or vapour. Molecules are chosen to fill series, and some have never been made.", "series": ["Loss of hmds from M(hmds)3 as a radical, in the gas", "Loss of X from AsX3 as a radical, in the gas", "Loss of hmds from As(hmds)Z2 as a radical, in the gas"], "method": {"program": "The DFT code, in Gaussian basis sets, with all electrons and scalar relativity (X2C).", "structures": "Shapes, conformers and spins were searched with the learned potential OrbMol-v2. The lowest few of each spin were then relaxed in PBE0-D3(BJ), which also gave the harmonic vibrations. That used x2c-TZVPPall on C and H, and the energies' basis on other atoms.", "energies": "Single points on those structures, each with a search for lower electronic states, in x2c-TZVPPall (quadruple zeta from K on) with added diffuse functions, and with no counterpoise correction. Open shells are unrestricted, and so is a singlet where that lowers it. Each species has the spin that is lowest in ωB97M-V, which is the main method. ωB97M(2) is a double hybrid.", "thermal_terms": "An ideal gas at 1 bar, of rigid rotors with PBE0-D3(BJ)'s unscaled harmonic vibrations. The entropy of modes under about 100 cm⁻¹ is damped by Grimme's formula. Only one conformer counts, so entropies and free energies of floppy molecules are rough. All the methods share these terms, and the spin–orbit shift.", "charges_and_bond_orders": "Intrinsic charges and spin populations come from the DFT code's own form of intrinsic atomic orbitals, and bond orders are Wiberg–Mayer indices in similar orbitals.", "spin_orbit_coupling": "Only degenerate radicals' first-order lowering is counted, from their PBE0 orbitals, or for a free atom from the DFT code's built-in PBE atom."}, "check_against_measurements": "This reaction counts as unchecked, as the check had too few cases like it. On 36 measured main-group bond enthalpies (nearly all to H, halogens or alkyls, and none of them to Ga or In), ωB97M-V is off by a mean of 10 kJ/mol (3.1%), and passes the marks that were set beforehand.", "check_of_the_search": "Of 139 random reactions that were searched again, with 2.5 times the effort and other random starts, 0 of 263 species and 2 of 32 saddles came out over 4 kJ/mol lower. The largest fall in a barrier was 41 kJ/mol (13%). The reaction enthalpies moved by a mean of 0.1 kJ/mol (0.04%). That leaves out 1 whose repeat hadn't ended.", "products_less_reactants": {"enthalpy_at_298_K_kJ_per_mol": {"ωB97M-V": 245.4, "PBE0-D3(BJ)": 233.8, "r²SCAN-D4": 208.9, "ωB97M(2)": 246.8}, "agreement": "The 4 values agree on its sign. They span 38 kJ/mol, or 15% of ωB97M-V's.", "its_parts_kJ_per_mol": {"ωB97M-V electronic energy": 259.5, "spin–orbit shift": 0.0, "PBE0-D3(BJ) zero-point energy": -20.6, "heating to 298 K": 6.5}, "PBE0-D3(BJ)_entropy_at_298_K_J_per_mol_K": 291, "ωB97M-V_Gibbs_energy_at_1_bar_kJ_per_mol": {"298 K": 159, "500 K": 101, "700 K": 45}, "D3(BJ)_dispersion's_part_of_PBE0's_value_kJ_per_mol": 83.6}, "the_broken_bond_in_PBE0-D3(BJ)": {"ligand": "hmds", "distances_Å": {"As–N": 1.885}, "bond_order": 0.86, "relaxed_force_constant_N_per_m": 233, "ligand's_intrinsic_charge_e": -0.32, "ligand's_Bader_charge_e": -0.5, "electronic_energy_to_part_the_unrelaxed_fragments_kJ_per_mol": 324, "their_relaxation_afterwards_kJ_per_mol": {"the rest": -48, "the ligand": -28}}, "ceilings_on_the_rate": {"method": "A rough ceiling, as no path was searched: the equilibrium constant, times the rate at which the two products would rejoin if every collision of hard spheres 5 Å across did so, and at most kT/h. A barrier to rejoining, a change of spin or the need to line up makes the real rate lower, perhaps by powers of ten. It's the forward rate alone, in the high-pressure limit, so a small molecule at a reactor's pressure can be far slower, and a surface far faster. The rates aren't checked against measurements, and an error of 10 kJ/mol changes one 8-fold at 300 °C. The methods share their entropies, whose error can be tenfold too, and isn't in the spread.", "200 °C": {"log10_of_the_rate_per_s": {"ωB97M-V": -2.4, "PBE0-D3(BJ)": -1.2, "r²SCAN-D4": 1.6, "ωB97M(2)": -2.6}, "spread_across_methods_in_powers_of_ten": 4.2, "in_ωB97M-V": {"set_by": "the products' parting", "ΔH_kJ_per_mol": 244, "log10_of_the_prefactor_of_exp(−ΔH/RT)_per_s": 24.5}}, "300 °C": {"log10_of_the_rate_per_s": {"ωB97M-V": 2.2, "PBE0-D3(BJ)": 3.2, "r²SCAN-D4": 5.5, "ωB97M(2)": 2.1}, "spread_across_methods_in_powers_of_ten": 3.5, "in_ωB97M-V": {"set_by": "the products' parting", "ΔH_kJ_per_mol": 243, "log10_of_the_prefactor_of_exp(−ΔH/RT)_per_s": 24.4}}, "400 °C": {"log10_of_the_rate_per_s": {"ωB97M-V": 5.4, "PBE0-D3(BJ)": 6.3, "r²SCAN-D4": 8.3, "ωB97M(2)": 5.3}, "spread_across_methods_in_powers_of_ten": 2.9, "in_ωB97M-V": {"set_by": "the products' parting", "ΔH_kJ_per_mol": 242, "log10_of_the_prefactor_of_exp(−ΔH/RT)_per_s": 24.2}}}, "species": [{"species": "As(hmds)3", "name": "tris(bis(trimethylsilyl)amino)arsine", "formula": "C18H54AsN3Si6", "spin": "singlet", "starts_relaxed": {"by the learned potential": 48, "by DFT, until clearly higher": 2}, "in_PBE0-D3(BJ)": {"bonds_to_the_centre": [{"ligand": "hmds", "count": 3, "distances_Å": {"As–N": 1.885}, "bond_order": 0.86, "relaxed_force_constant_N_per_m": 233, "ligand's_intrinsic_charge_e": -0.32}], "angles_degrees": {"N–As–N": [104, 105, 106]}, "centre's_charge_e": {"intrinsic": 0.96, "Bader": 1.52}, "dipole_moment_D": 0.29, "highest_filled_level_eV": -5.92, "orbital_gap_eV": 5.62, "zero_point_energy_kJ_per_mol": 1817.8, "entropy_at_298_K_J_per_mol_K": 1082, "strongest_harmonic_infrared_bands_[cm⁻¹,km/mol]": [[867, 628], [870, 881], [910, 612], [916, 313], [949, 564]], "atoms_Å": "As 0.000 0.000 0.000; C 3.323 1.281 -2.163; Si 1.971 2.269 -1.314; C 0.820 2.824 -2.675; C 2.757 3.861 -0.697; N 1.253 1.407 0.041; Si 2.206 1.377 1.529; C 4.025 1.035 1.211; C 2.080 2.950 2.542; C 1.635 0.016 2.677; H 4.117 0.982 -1.480; H 3.772 1.902 -2.943; H 2.940 0.383 -2.644; H 1.442 3.347 -3.408; H 0.060 3.525 -2.334; H 0.330 1.994 -3.177; H 3.554 3.725 0.034; H 3.193 4.366 -1.563; H 2.009 4.530 -0.268; H 4.529 0.969 2.179; H 4.533 1.802 0.628; H 4.158 0.078 0.703; H 2.320 3.857 1.989; H 2.787 2.871 3.373; H 1.085 3.069 2.974; H 0.604 0.154 2.996; H 1.735 -0.985 2.256; H 2.263 0.070 3.571; C -0.927 3.654 0.653; Si -2.022 2.290 1.314; C -1.998 2.485 3.183; C -3.786 2.651 0.752; N -1.530 0.662 0.874; Si -2.320 -0.688 1.706; C -1.680 -1.035 3.437; C -2.085 -2.300 0.774; C -4.159 -0.379 1.898; H -0.789 3.633 -0.424; H 0.057 3.643 1.113; H -1.416 4.598 0.910; H -2.233 3.524 3.434; H -1.018 2.254 3.605; H -2.736 1.855 3.683; H -3.863 3.688 0.416; H -4.101 2.014 -0.074; H -4.497 2.515 1.568; H -0.696 -1.504 3.419; H -2.368 -1.739 3.915; H -1.625 -0.148 4.069; H -2.318 -2.226 -0.286; H -2.760 -3.040 1.214; H -1.068 -2.680 0.877; H -4.373 0.432 2.596; H -4.599 -1.289 2.314; H -4.671 -0.159 0.962; C -0.693 -2.921 -2.900; Si 0.390 -1.420 -2.594; C 1.147 -0.892 -4.232; C 1.786 -2.030 -1.493; N -0.499 -0.107 -1.813; Si -2.005 0.408 -2.560; C -3.490 -0.581 -1.989; C -1.915 0.166 -4.423; C -2.444 2.218 -2.381; H -0.102 -3.695 -3.399; H -1.557 -2.711 -3.531; H -1.055 -3.336 -1.957; H 0.481 -1.097 -5.070; H 2.069 -1.454 -4.399; H 1.397 0.168 -4.257; H 2.396 -2.709 -2.097; H 2.443 -1.241 -1.124; H 1.416 -2.590 -0.633; H -4.364 -0.257 -2.561; H -3.707 -0.423 -0.934; H -3.364 -1.652 -2.155; H -2.859 0.544 -4.826; H -1.817 -0.870 -4.746; H -1.110 0.745 -4.877; H -3.517 2.317 -2.562; H -2.239 2.642 -1.405; H -1.926 2.817 -3.129"}}, {"species": "As(hmds)2", "name": "bis(bis(trimethylsilyl)amido)arsenic", "formula": "C12H36AsN2Si4", "spin": "doublet", "⟨S²⟩_in_ωB97M-V": 0.753, "starts_relaxed": {"by the learned potential": 48, "by DFT, until clearly higher": 2}, "in_PBE0-D3(BJ)": {"bonds_to_the_centre": [{"ligand": "hmds", "count": 2, "distances_Å": {"As–N": 1.865}, "bond_order": 0.94, "relaxed_force_constant_N_per_m": 273, "ligand's_intrinsic_charge_e": -0.3}], "angles_degrees": {"N–As–N": [104]}, "centre's_charge_e": {"intrinsic": 0.58, "Bader": 0.99}, "centre's_intrinsic_spin_population": 0.86, "dipole_moment_D": 0.31, "highest_filled_level_eV": -5.12, "orbital_gap_eV": 3.16, "zero_point_energy_kJ_per_mol": 1204.8, "entropy_at_298_K_J_per_mol_K": 844, "strongest_harmonic_infrared_bands_[cm⁻¹,km/mol]": [[867, 540], [877, 263], [912, 297], [921, 444], [938, 342]], "atoms_Å": "As 0.000 0.000 0.000; C 2.357 -2.009 1.628; Si 2.902 -0.340 0.991; C 2.927 0.822 2.460; C 4.638 -0.543 0.313; N 1.828 0.271 -0.257; Si 2.322 1.569 -1.328; C 3.342 0.900 -2.750; C 3.350 2.857 -0.431; C 0.835 2.492 -1.998; H 1.403 -1.953 2.152; H 3.106 -2.365 2.341; H 2.264 -2.744 0.831; H 3.526 0.401 3.272; H 3.339 1.801 2.210; H 1.912 0.972 2.838; H 4.664 -1.280 -0.493; H 5.287 -0.907 1.114; H 5.072 0.384 -0.063; H 3.623 1.713 -3.424; H 2.797 0.155 -3.332; H 4.260 0.433 -2.391; H 3.634 3.639 -1.140; H 4.269 2.461 0.003; H 2.774 3.327 0.369; H 0.144 1.873 -2.570; H 1.199 3.285 -2.658; H 0.269 2.966 -1.193; C 0.009 -1.029 -3.330; Si 0.298 -2.346 -2.033; C -0.664 -3.849 -2.613; C 2.109 -2.814 -2.006; N -0.260 -1.783 -0.469; Si -1.286 -2.723 0.599; C -1.631 -1.774 2.179; C -0.466 -4.343 1.065; C -2.958 -3.076 -0.171; H -1.042 -0.729 -3.342; H 0.611 -0.136 -3.173; H 0.258 -1.426 -4.318; H -0.190 -4.204 -3.532; H -0.668 -4.679 -1.907; H -1.698 -3.597 -2.853; H 2.295 -3.645 -1.322; H 2.724 -1.969 -1.695; H 2.432 -3.124 -3.003; H -2.223 -2.421 2.834; H -2.212 -0.867 2.001; H -0.728 -1.490 2.721; H 0.414 -4.170 1.687; H -0.151 -4.920 0.195; H -1.166 -4.959 1.635; H -3.405 -2.158 -0.560; H -2.908 -3.799 -0.984; H -3.633 -3.479 0.590"}}, {"species": "hmds", "name": "bis(trimethylsilyl)aminyl radical", "formula": "C6H18NSi2", "smiles": "C[Si](C)(C)[N][Si](C)(C)C", "spin": "doublet", "⟨S²⟩_in_ωB97M-V": 0.754}], "run_times": ["search over shapes, conformers and spins, with the learned potential OrbMol-v2, 3 runs (27 to 82 atoms): 36 to 1,936 s each on 4 vCPUs (AMD EPYC, Intel Xeon).", "PBE0-D3(BJ) relaxations and vibrations, in the DFT code (82 atoms): 101 s on one H200.", "single points in four functionals, with PBE0's charges and bond orders, in the DFT code (82 atoms): 62 s on one H200.", "PBE0-D3(BJ) relaxations and vibrations, in the DFT code (55 atoms): 1,773 s on 32 vCPUs (AMD EPYC).", "single points in four functionals, with PBE0's charges and bond orders, in the DFT code (55 atoms): 431 s on 32 vCPUs (Intel Xeon).", "PBE0-D3(BJ) relaxations and vibrations, in the DFT code (27 atoms): 251 s on 8 vCPUs (AMD EPYC).", "single points in four functionals, with PBE0's charges and bond orders, in the DFT code (27 atoms): 218 s on 8 vCPUs (AMD EPYC).", "PBE0-D3(BJ) single points of the two unrelaxed fragments, in the DFT code (55 atoms): 24 s on 32 vCPUs (AMD EPYC)."]}